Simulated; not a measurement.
{"formula": "AgCoIrF6", "space_group": "P-31c", "property": "phonon spectrum", "method": {"name": "harmonic phonons by finite displacements in r²SCAN+U", "program": "The DFT code for the forces and phonopy 4.13 for the interpolation, with our own scripts for the force constants and sums", "known_error": "In our tests of r²SCAN on magnetic insulators, mostly with a U, the highest optical frequency at Γ, without any longitudinal shift, was typically 1% from the measured one and at worst 35% (17 crystals), and the entropy, which lacks the spins' part, up to 22% too low (4)."}, "notes": ["The force constants are from frozen waves at 4 distinct wavevectors, on a superlattice that is at least 10 Å across.", "The LO–TO splitting is from Born charges and ε∞ found by perturbation theory with PBEsol+U, on the crystal as relaxed in PBEsol+U, with a U of 3.32 eV on Co, so the longitudinal modes and the highest frequency are less sure than the rest.", "The sums over the modes are given whether or not the crystal survives to each temperature, and leave out anharmonicity, thermal expansion and the spins' part.", "An instability between the calculated wavevectors could be missed, as could a weak one to a uniform strain.", "The Debye temperature is that of a Debye spectrum with the same mean frequency, and can lie far from the usual one, which rests on the sound waves.", "The dispersion's lines are in the reciprocal axes of the conventional cell, and run from Γ up to the wave that doubles the primitive cell. A point with * is interpolated, which is least sure for the lowest branches, and can make a real mode imaginary. At ζ = 0 the longitudinal modes have their shift for that direction.", "The values leave out spin–orbit coupling.", "The remaining notes are on the crystal's structure and ground state.", "In our tests on five chlorides and bromides, the gap in r²SCAN with a U was up to 1.5 eV too narrow. We have tested no fluoride, whose gap may be several eV too narrow.", "With spin–orbit coupling a gap in r²SCAN+U is usually too narrow, so it needn't be nearer the real one than the gap without.", "r²SCAN+U can choose the wrong magnetic order, or give one to a crystal that really has none."], "caution": "The crystal's structure or ground state is in some doubt; see the notes after the results.", "structure": {"cell": {"a": 5.429, "c": 10.118}, "sites": [["Ag", "2b", 0, 0, 0], ["Co", "2c", "1/3", "2/3", 0.25], ["Ir", "2d", "2/3", "1/3", 0.25], ["F", "12i", 0.005, 0.3572, 0.6478]], "relaxed_in": "r²SCAN+U (U = 2.3 eV on Co)", "starting_structure": "a calculated one from the Alexandria database"}, "values": {"has_imaginary_modes": false, "highest_frequency_cm-1": 526, "optical_frequencies_at_gamma_cm-1": [42, 42, 56, 77, 77, 77, 93, 93, 109, 130, 139, 145, 145, 150, 150, 181, 181, 186, 186, 190, 190, 205, 208, 221, 221, 223, 223, 283, 283, 293, 293, 315, 324, 374, 374, 380, 380, 409, 410, 458, 458, 464, 464, 472, 490, 490, 495, 495, 520, 524, 524], "frequencies_at_zone_boundary_cm-1": {"A": [26, 26, 26, 26, 40, 40, 86, 86, 86, 86, 102, 102, 135, 135, 147, 147, 147, 147, 182, 182, 188, 188, 188, 188, 207, 207, 222, 222, 222, 222, 288, 288, 288, 288, 324, 324, 377, 377, 377, 377, 409, 409, 461, 461, 461, 461, 493, 493, 493, 493, 519, 519, 524, 524], "M": [33, 33, 38, 52, 61, 71, 73, 74, 81, 85, 90, 106, 108, 117, 134, 136, 149, 161, 164, 168, 171, 174, 180, 190, 195, 201, 224, 232, 237, 239, 290, 291, 300, 304, 330, 330, 376, 378, 386, 392, 400, 402, 459, 468, 470, 472, 492, 494, 498, 502, 503, 516, 525, 525], "L": [36, 36, 50, 50, 57, 57, 76, 76, 83, 83, 98, 98, 112, 112, 135, 135, 158, 158, 165, 165, 172, 172, 184, 184, 199, 199, 228, 228, 238, 238, 290, 290, 302, 302, 330, 330, 376, 376, 391, 391, 401, 401, 464, 464, 469, 469, 494, 494, 500, 500, 510, 510, 524, 524]}, "dispersion_cm-1": {"(ζ, 0, 0)": {"ζ = 0": [0, 0, 0, 42, 42, 56, 77, 77, 77, 93, 102, 109, 130, 139, 145, 145, 150, 150, 181, 181, 186, 187, 190, 190, 205, 208, 221, 221, 223, 226, 283, 283, 293, 293, 315, 324, 374, 374, 380, 402, 409, 410, 458, 458, 464, 472, 490, 490, 495, 495, 520, 520, 524, 524], "ζ = 1/4*": [21, 32, 38, 44, 59, 69, 75, 80, 81, 82, 95, 108, 112, 114, 141, 147, 151, 157, 164, 171, 185, 187, 192, 195, 195, 197, 222, 226, 228, 229, 288, 291, 294, 298, 321, 328, 375, 380, 383, 395, 403, 408, 460, 463, 469, 477, 482, 493, 495, 496, 515, 519, 524, 525], "ζ = 1/2": [33, 33, 38, 52, 61, 71, 73, 74, 81, 85, 90, 106, 108, 117, 134, 136, 149, 161, 164, 168, 171, 174, 180, 190, 195, 201, 224, 232, 237, 239, 290, 291, 300, 304, 330, 330, 376, 378, 386, 392, 400, 402, 459, 468, 470, 472, 492, 494, 498, 502, 503, 516, 525, 525]}, "(ζ, ζ, 0)": {"ζ = 0": [0, 0, 0, 42, 42, 56, 77, 77, 77, 93, 102, 109, 130, 139, 145, 145, 150, 150, 181, 181, 186, 187, 190, 190, 205, 208, 221, 221, 223, 226, 283, 283, 293, 293, 315, 324, 374, 374, 380, 402, 409, 410, 458, 458, 464, 472, 490, 490, 495, 495, 520, 520, 524, 524], "ζ = 1/3*": [50, 50, 55, 55, 68, 68, 74, 74, 75, 77, 83, 94, 123, 123, 128, 130, 136, 136, 172, 173, 173, 176, 190, 190, 200, 200, 222, 222, 236, 240, 290, 290, 312, 318, 326, 326, 379, 383, 384, 384, 397, 397, 462, 462, 477, 482, 485, 485, 502, 506, 506, 512, 525, 525], "ζ = 1/2": [33, 33, 38, 52, 61, 71, 73, 74, 81, 85, 90, 106, 108, 117, 134, 136, 149, 161, 164, 168, 171, 174, 180, 190, 195, 201, 224, 232, 237, 239, 290, 291, 300, 304, 330, 330, 376, 378, 386, 392, 400, 402, 459, 468, 470, 472, 492, 494, 498, 502, 503, 516, 525, 525]}, "(0, 0, ζ)": {"ζ = 0": [0, 0, 0, 42, 42, 56, 77, 77, 93, 93, 95, 109, 130, 139, 145, 145, 150, 150, 181, 183, 186, 186, 190, 190, 205, 208, 221, 221, 223, 223, 283, 283, 293, 293, 324, 324, 374, 374, 380, 380, 409, 410, 458, 458, 464, 464, 490, 490, 495, 495, 512, 520, 524, 524], "ζ = 1/4*": [13, 13, 22, 37, 37, 52, 80, 80, 91, 91, 97, 107, 132, 138, 146, 146, 149, 149, 181, 182, 187, 187, 189, 189, 205, 208, 221, 221, 222, 222, 284, 284, 291, 291, 324, 324, 375, 375, 379, 379, 409, 409, 459, 459, 463, 463, 491, 491, 495, 495, 515, 520, 524, 524], "ζ = 1/2": [26, 26, 26, 26, 40, 40, 86, 86, 86, 86, 102, 102, 135, 135, 147, 147, 147, 147, 182, 182, 188, 188, 188, 188, 207, 207, 222, 222, 222, 222, 288, 288, 288, 288, 324, 324, 377, 377, 377, 377, 409, 409, 461, 461, 461, 461, 493, 493, 493, 493, 519, 519, 524, 524]}}, "density_of_states": {"bin_width_cm-1": 40, "percent_of_modes": [4, 11, 11, 8, 13, 9, 0, 8, 4, 8, 3, 7, 11, 4]}, "mean_frequency_cm-1": 261, "mean_frequency_by_element_cm-1": {"Ag": 87, "Co": 210, "Ir": 172, "F": 313}, "debye_temperature_of_the_mean_frequency_K": 500, "widest_gap_cm-1": 48, "branch_groups": [{"branches": 26, "range_cm-1": [0, 208], "kinetic_energy_percent": {"F": 48, "Ag": 23, "Ir": 17, "Co": 12}}, {"branches": 4, "range_cm-1": [217, 241], "kinetic_energy_percent": {"F": 57, "Co": 32, "Ir": 11}}, {"branches": 6, "range_cm-1": [283, 331], "kinetic_energy_percent": {"F": 91}}, {"branches": 6, "range_cm-1": [374, 410], "kinetic_energy_percent": {"F": 83, "Co": 17}}, {"branches": 12, "range_cm-1": [458, 526], "kinetic_energy_percent": {"F": 90}}], "zero_point_energy_meV_per_atom": 48.5, "vibrational_free_energy_meV_per_atom": {"50 K": 48, "100 K": 44, "200 K": 29, "298 K": 5, "600 K": -109, "1000 K": -317}, "vibrational_entropy_J_per_K_mol_atoms": {"50 K": 3.7, "100 K": 9.4, "200 K": 19.7, "298 K": 27.6, "600 K": 43.5, "1000 K": 55.9}, "isochoric_heat_capacity_J_per_K_mol_atoms": {"50 K": 5.7, "100 K": 11.3, "200 K": 18.2, "298 K": 21.2, "600 K": 23.9, "1000 K": 24.5}, "isochoric_specific_heat_at_298_K_J_per_g_K": 0.404, "mean_on_site_force_constant_N_per_m": {"Ag": 57, "Co": 197, "Ir": 620, "F": 135}, "rms_displacement_along_one_axis_at_298_K_Å": {"Ag": 0.123, "Co": 0.12, "Ir": 0.106, "F": 0.145}, "rms_displacement_along_one_axis_at_0_K_Å": {"Ag": 0.046, "Co": 0.047, "Ir": 0.034, "F": 0.066}, "rms_displacement_by_axis_at_298_K_Å": {"Ag": {"c": 0.114, "perpendicular to c": 0.128}, "Co": {"c": 0.154, "perpendicular to c": 0.099}, "Ir": {"c": 0.128, "perpendicular to c": 0.094}, "F": {"c": 0.168, "perpendicular to c": 0.132}}}, "ground_state": {"method": "r²SCAN+U", "program": "dft", "energy_above_hull_meV_per_atom": 53, "magnetic_order": "antiferromagnetic", "kind_of_order_is_decided_in_this_method": false}, "notes_on_the_results": {"notes": ["The optical frequencies at Γ are without the shift of the longitudinal modes, which takes none above the highest.", "The zone's boundary is listed only where a wave doubles the cell. The softest mode there has 44% of its kinetic energy on Ir, 26% on F, 17% on Ag and 13% on Co, and moves the atoms mostly perpendicular to c.", "The forces are those of its calculated antiferromagnetic order at 0 K.", "The remaining notes are on the crystal's structure and ground state.", "The magnetic order is undecided, since the lowest states are too close to rank with confidence.", "The gap depends on the order: in r²SCAN+U and on the same k-points, another state, with a net moment of 3.0 μB per formula unit, has a gap that is 0.07 eV narrower."]}, "run_times": {"this_property": ["r²SCAN+U single point, 48 runs (spin-polarised): from 35 s (18 atoms, 144 k-points) to 4.3 min (36 atoms, 72 k-points) on 16 vCPUs, summing to 1.7 h.", "PBEsol+U single point, 5 runs (18 atoms, spin-polarised): from 8 s (32 k-points, light settings) to 41 s (196 k-points) on 4 vCPUs (Intel Xeon), summing to 90 s.", "PBEsol+U search for the lowest filling of the orbitals, 2 runs (18 atoms, 12 k-points, spin-polarised, light settings): 11 to 51 s each on 4 vCPUs (Intel Xeon).", "PBEsol+U relaxation (18 atoms, 48 k-points, spin-polarised, 5 steps): 27 s on 4 vCPUs (Intel Xeon).", "PBEsol+U single point with band energies (18 atoms, 196 k-points, bands at 35 k-points, spin-polarised): 17 s on 16 vCPUs (Intel Xeon).", "PBEsol+U single point with band energies (18 atoms, 196 k-points, bands at 3 k-points, spin-polarised): 29 s on 4 vCPUs (Intel Xeon).", "PBEsol+U DFPT permittivity and Born charges with their ground state (18 atoms, 75 k-points, 144-point k-mesh for the field's response in a reduced basis, spin-polarised): 9.6 min on 16 vCPUs (Intel Xeon).", "phonopy, phonon spectrum and thermal properties from given force constants (18 atoms): 6 s on 4 vCPUs (AMD EPYC).", "phonopy, phonon density of states from given force constants (18 atoms): 4 s on 4 vCPUs (AMD EPYC).", "phonopy, phonon dispersion from given force constants (18 atoms): 2 s on 4 vCPUs (AMD EPYC).", "Together these used 30 vCPU-hours."]}}